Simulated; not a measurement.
{"material": "amorphous Al₅₅Si₄₅ oxynitride with 19% N", "family": "silicate, aluminate and oxynitride glasses", "design": {"Al": 55, "Mg": 0, "Sr": 0, "La": 0, "Y": 0, "Sc": 0, "Ta": 0, "Ti": 0, "nitrogen": 19}, "nominal_atomic_percent": {"Al": 21.36, "Si": 17.47, "O": 49.55, "N": 11.62}, "method": "A learned potential (a NEP fitted to r²SCAN) cooled 16 melts of about 400 atoms from 3707 K at 7 K/ps in LAMMPS. Anions were kept from pairing in the melts, and any percentage of N in the name is of the anions. The densities and neighbours are the potential's, at 300 K, over the 16 that stayed amorphous. The mean coordination counts the anions around a cation, which lie within 2.4 Å of Al and 2.1 Å of Si, or 0.1 Å more for nitrogen. The neighbours are counted in the same way. The rest are means over small cells, which the potential quenched faster. r²SCAN in the DFT code relaxed the atoms without spin, in a cell whose volume the potential had set, and HSE06 was run on the result. A gap lies between a cell's highest filled and lowest empty levels at Γ, so tail and defect states count. The formation energy is from the elements' crystals and O₂ and N₂ molecules, with no correction. The quench is many orders of magnitude faster than any real melt's, and the glass has no hydrogen or pores, so a deposited film may be denser or lighter. This composition may crystallise, unmix or lose nitrogen when it is really melted.", "check_against_measurements": {"summary": "This method's density was compared with 56 measurements on bulk silicate, aluminate and oxynitride glasses, of which 23 were new after the potential's last refit. It was 4% low on average and 11% low at worst, in the only glass with Ta, and a change between two glasses was off by 3.7% (root mean square). Only one glass had Ti, and every one with nitrogen also had Mg, Sr, Sc, Y or La. The number density is the same quantity over the known mean mass, so it has the same errors. No deposited film was compared, and nor was any gap, formation energy or coordination number.", "properties": {"density": {"bar": "met", "least_change_taken_as_resolved": "8%"}, "number density": {"bar": "met", "least_change_taken_as_resolved": "8%"}}}, "density_g_per_cm3": {"mean": 2.747, "standard_error": 0.007}, "atoms_per_nm3": {"mean": 81.782, "standard_error": 0.216}, "mean_coordination": {"mean": 4.197, "standard_error": 0.008}, "formation_energy_ev_per_atom": {"mean": -2.61, "standard_error": 0.013}, "r2scan_gap_ev": {"mean": 3.731, "standard_error": 0.123}, "hse06_gap_ev": {"mean": 4.683, "standard_error": 0.128}, "each_glass_density_g_per_cm3": [2.709, 2.742, 2.741, 2.734, 2.742, 2.776, 2.748, 2.798, 2.701, 2.764, 2.748, 2.789, 2.73, 2.777, 2.747, 2.7], "neighbours": {"Al": {"O": {"number": 3.572, "distance_angstrom": 1.831}, "N": {"number": 0.781, "distance_angstrom": 1.901}}, "Si": {"O": {"number": 2.813, "distance_angstrom": 1.645}, "N": {"number": 1.192, "distance_angstrom": 1.719}}}, "small_cells": {"asked": 6, "relaxed": 6, "with_hse06": 6, "whose_relaxation_ended_early": 0, "with_crystalline_order": 0}, "run_times": ["a learned potential's quench at 7 K/ps in LAMMPS, 4 melts to a run, 4 runs (399 to 402 atoms): 4,085 to 4,207 s each on 4 vCPUs (AMD EPYC).", "a learned potential's quench of 6 small cells in LAMMPS (80 atoms): 241 s on 4 vCPUs (AMD EPYC).", "r²SCAN relaxation, 6 runs (80 to 82 atoms): 17 to 52 s each on 16 vCPUs (Intel Xeon).", "r²SCAN single point, 6 runs (80 to 82 atoms): 6 to 22 s each on 16 vCPUs (Intel Xeon).", "HSE06 single point, 6 runs (80 to 82 atoms): 15 to 38 s each on 16 vCPUs (Intel Xeon)."]}